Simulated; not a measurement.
{"formula": "Hg2(AsO4)F", "space_group": "C2/c", "property": "point defect", "of": {"defect": "F on O's site", "site": ["O", "8f", 0.0852, 0.0593, 0.1381]}, "method": {"name": "DD-RSH-CAM supercell at one k-point, with the atoms held where r²SCAN left them after a search in PBEsol, and corrected for its size", "program": "VASP 6.6.1, with our DFT code for the band gap and the permittivities, and pydefect 0.10.1 for the correction"}, "notes": ["Only the nearest neighbours are listed, so longer bonds may be left out.", "The remaining notes are on the crystal's structure and ground state.", "The gap in r²SCAN is typically 20 to 30% too narrow, by our tests."], "caution": "Some of these results are doubtful; see the notes after them.", "structure": {"cell": {"a": 14.915, "b": 6.748, "c": 11.815, "beta": 124.04}, "sites": [["Hg", "8f", 0.0527, 0.2473, 0.4868], ["Hg", "8f", 0.1518, 0.3871, 0.8414], ["As", "8f", 0.1777, 0.1076, 0.3053], ["O", "8f", 0.0852, 0.0593, 0.1381], ["O", "8f", 0.1358, 0.2995, 0.3575], ["O", "8f", 0.1878, 0.0847, 0.904], ["O", "8f", 0.2034, 0.3414, 0.6752], ["F", "8f", 0.0124, 0.4147, 0.8913]], "relaxed_in": "r²SCAN", "starting_structure": "a guess, made by putting other elements into another crystal's structure, and relaxing or resizing it with learned potentials"}, "values": {"host_band_gap_eV": 3.75, "stable_charges": [1, 0], "transition_levels": [{"charges": "+1/0", "above_valence_band_eV": 3.72, "below_conduction_band_eV": 0.03, "kind": "shallow donor"}]}, "ground_state": {"method": "r²SCAN", "program": "our DFT code", "energy_above_hull_meV_per_atom": 0, "magnetic_order": "none"}, "notes_on_the_results": {"notes": ["Charges from +1 to −1 were calculated, in a supercell of 96 atoms whose images lie 11.8 Å apart. There, at one mean-value k-point, away from Γ, VASP relaxed twelve defect structures with PBEsol, and then, with r²SCAN, the best at each charge that the defect held. A relaxation stops, often at its first step in the second functional, once it is predicted to gain under 4 meV more in the first or 8 meV in the second, and that gain is counted. One that runs out of steps may have up to 50 meV left. The size correction (after Kumagai and Oba) uses a static permittivity of 10.7 to 15.9 by axis. Of three sites it is on the one that is lowest at a charge of +1, by 0.02 and 0.05 eV in PBEsol. Its other charges were started only there, and on another site its levels may differ. Of the four sites that O has, only three were calculated.", "VASP then ran DD-RSH-CAM on three of the defect's structures and on the perfect cell, with the atoms held. Those are the states that were stable in r²SCAN or might become so, and the hybrid hasn't tested any other charge. The valence-band top is the perfect cell's highest level, moved by r²SCAN's step from its k-point to the true top, and the gap of 3.7 eV is DD-RSH-CAM's by our DFT code. These values leave out spin–orbit coupling, which narrows the ground state's gap by 0.05 eV. DD-RSH-CAM's share of exact exchange falls from 100% at short range to 26% at long range, which is the inverse of the crystal's electronic permittivity, and is half way between at 0.4 Å.", "As the Fermi level rises through the gap, the defect's charge goes from +1 to 0. (+1/0) is shallow: no deeper state of its electron was found, and a hydrogen-like model with a calculated band mass of 0.33 free-electron masses binds it by roughly 0.03 eV. No negative state was found to be stable in the gap (though the crossing (+1/−1) lies only 0.08 eV inside the conduction band).", "Counting from the valence-band top, the study from r²SCAN's energies, in HSE06's gap of 2.2 eV, has (+1/0) shallow, about 0.03 eV from the conduction-band bottom by a hydrogen-like model.", "At a charge of +1, it has 1 As at 1.77 Å, where O had 1 As at 1.69 Å and 1 Hg at 2.15 Å (of which 1 Hg is now 2.51 Å away).", "In DD-RSH-CAM some of the charge is in a band at a charge of 0, so that state is left out.", "At a charge of −1, DD-RSH-CAM leaves a force of 1.1 eV/Å, net of any in the perfect cell, on an atom of a localised state that misses being stable by 0.19 eV, so that state might gain up to some tenths of an eV by relaxing.", "At a charge of −1 the extra electrons spread widely from each of the search's usual starting structures that settled in PBEsol, whose conduction band lies too low. So three distorted starting structures were relaxed again at a k-point where that band lies 0.75 eV higher. The lowest structure that kept those electrons localised was relaxed in r²SCAN at the usual k-point, and kept them there too.", "These further numbers aren't settled. A state at a charge of 0 isn't counted, since some of the charge is in a band. If it is counted, then by DD-RSH-CAM's own states, at +1, 0 and −1, (+1/0) lies 0.07 eV below the conduction-band bottom. The energy of so spread an electron depends on the cell. At its one k-point, the perfect crystal's lowest empty level lies 0.41 eV above the conduction-band bottom, and the electron gains up to 0.40 eV by exchange with itself.", "A shallow level's depth isn't the hybrid's own, since the model takes its mass and permittivity from the study in r²SCAN. In our tests on nine oxides of Zn, Cd or main-group metals, DD-RSH-CAM's gap was always wider than the measured one, by 0.7 eV on average. So this gap may be too wide, and levels may lie nearer one edge or both than is given."], "on_the_method": {"known_error": "This sort of defect wasn't checked systematically, but donors' levels deeper than 0.1 eV were 0.4 eV from measured ones on average, and anion vacancies' 0.2 eV."}}, "run_times": {"this_property": ["Our DFT code, r²SCAN DFPT permittivity and Born charges with their ground state (32 atoms, 60 k-points, further k-points of its own for the field's response): 4.3 min on 16 vCPUs (Intel Xeon).", "Our DFT code, RPA@r²SCAN dielectric matrix at one q-point with its ground state (32 atoms, 3 k-points, 2,056 empty bands, 150 eV screening cutoff): 2.5 min on 16 vCPUs (Intel Xeon).", "Our DFT code, DD-RSH-CAM single point (32 atoms, 45 k-points): 4.5 min on 32 vCPUs (Intel Xeon).", "Our DFT code, DD-RSH-CAM's screened stand-in single point with band energies (32 atoms, 45 k-points, bands at 1 k-point): 7.1 min on 32 vCPUs (Intel Xeon).", "Our DFT code, r²SCAN single point (32 atoms, 24 k-points): 27 s on 4 vCPUs (Intel Xeon).", "Our DFT code, r²SCAN single point (32 atoms, 72 k-points): 18 s on 16 vCPUs (Intel Xeon).", "Our DFT code, HSE06 single point with band energies (32 atoms, 45 k-points, bands at 1 k-point): 8.7 min on 32 vCPUs (Intel Xeon).", "Our DFT code, r²SCAN single point with band energies (32 atoms, 45 k-points, bands at 4 k-points): 13 s on 16 vCPUs (AMD EPYC).", "Our DFT code, r²SCAN DFPT Γ-point phonons, permittivity and Born charges with their ground state (32 atoms, 60 k-points, further k-points of its own for the field's response): 14 min on 16 vCPUs (Intel Xeon).", "pydefect, finite-size charge corrections, 14 runs: 2 to 3 s each on 4 vCPUs, summing to 35 s.", "Its runs, timed or not, include those on the perfect crystal, and the semilocal search for the defect's structures."]}}